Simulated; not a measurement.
{"formula": "Hf2ZnIn", "space_group": "P4/mmm", "property": "relaxed structure and formation energy", "method": {"name": "r²SCAN", "program": "dft", "known_error": "On alloys and other crystals with few anions or none in our tests, it missed measured formation enthalpies by 0.05 eV per atom and volumes by 1.5% on average. Its competing phases and elements may have used any of our builds. Put on one zero, their energies agreed within 0.13 meV per atom in nine of ten, but about one magnetic run in fifty ended in another state."}, "notes": ["A learned potential took the relaxation's first steps, and DFT finished it. No distortion of lower symmetry was looked for, except any that an order of spins or orbitals brings, so the crystal may be unstable against one.", "The values with spin–orbit coupling rest on a further run, with no atom moved. All the others leave it out.", "The hull is built from a list of measured and predicted phases of these elements, in the same method. Most of those were relaxed by a learned potential and then loosely by DFT, which in a few left the potential's cell as it was.", "In our tests the cohesive energies of 22 transition metals missed by 0.4 eV per atom on average, and a compound carries its elements' errors in proportion.", "The states at the Fermi level are averaged over about 0.1 eV.", "The formation energy is relative to hcp Hf, hcp Zn and tetragonal In.", "Our list of phases has no other structure of this formula, so none was compared."], "caution": "Some of these results are doubtful; see the notes after them.", "values": {"formation_energy_eV_per_atom": -0.203, "energy_above_hull_meV_per_atom": 63, "cohesive_energy_eV_per_atom": 4.35, "band_gap_eV": 0.0, "states_at_fermi_level_per_eV_per_atom": 0.69, "unenhanced_sommerfeld_coefficient_mJ_per_K2_per_mol_of_atoms": 1.63, "density_g_per_cm3": 11.38, "volume_Å3_per_atom": 19.6, "magnetic_order": "none", "list_of_orders": [{"order": "parallel spins", "energy_meV_per_magnetic_atom": -1.2}, {"order": "no moments", "energy_meV_per_magnetic_atom": 0}], "formation_energy_with_spin_orbit_eV_per_atom": -0.203, "band_gap_with_spin_orbit_eV": 0.0, "states_at_fermi_level_with_spin_orbit_per_eV_per_atom": 0.7, "dimensions_of_bonding": 3, "is_polar": false, "nearest_neighbours_Å": {"Hf–In": 3.01, "Hf–Zn": 3.01}, "neighbours": {"Hf": "4 Zn at 3.01 Å, 4 In at 3.01 Å and 4 Hf at 3.05 Å [cuboctahedron]", "Zn": "8 Hf at 3.01 Å and 4 In at 3.05 Å [cuboctahedron]", "In": "8 Hf at 3.01 Å and 4 Zn at 3.05 Å [cuboctahedron]"}, "lowest_mixture_of_other_formulas": [{"formula": "Hf2Zn2In", "space_group": "Cmmm", "share_of_atoms": 0.625, "formation_energy_eV_per_atom": -0.293, "structure_is_from": "OQMD"}, {"formula": "Hf2In", "space_group": "I4/mmm", "share_of_atoms": 0.375, "formation_energy_eV_per_atom": -0.22, "structure_is_by_analogy": true}], "energy_above_that_mixture_meV_per_atom": 63}, "structure": {"cell": {"a": 4.319, "c": 4.203}, "sites": [["Hf", "2e", 0, 0.5, 0.5], ["Zn", "1a", 0, 0, 0], ["In", "1c", 0.5, 0.5, 0]], "relaxed_in": "r²SCAN", "before_relaxation": {"source": "a calculated one from the Alexandria database", "space_group": "P4/mmm", "cell": {"a": 4.333, "c": 4.258}, "sites": [["Hf", "2e", 0, 0.5, 0.5], ["Zn", "1a", 0, 0, 0], ["In", "1c", 0.5, 0.5, 0]]}}, "notes_on_the_results": {"notes": ["This is the lowest state found from eight collinear starts. The list's distances and energies, per Hf, are from rougher runs with fewer k-points, on the structure relaxed from parallel spins. With the two compared states relaxed and with the full k-points, the lowest of them loses its moments."]}, "run_times": {"relaxation_and_ground_state": ["The learned potential PET-MAD, first guess at the structure, which DFT may not use (4 atoms): 9 s on 4 vCPUs (AMD EPYC).", "r²SCAN single point, 10 runs: from 7 s (4 atoms, 384 k-points, light settings) to 24 s (8 atoms, 192 k-points, spin-polarised, light settings) on 4 vCPUs (Intel Xeon), summing to 2.5 min.", "r²SCAN relaxation, 2 runs (4 atoms, 432 k-points, spin-polarised, 5 steps): 26 to 30 s each on 4 vCPUs (Intel Xeon).", "r²SCAN relaxation, 3 runs (4 atoms, 2,662 k-points): from 19 s (6 steps) to 31 s (spin-polarised, 5 steps) on 16 vCPUs (Intel Xeon), summing to 79 s.", "r²SCAN single point with band energies (4 atoms, 588 k-points, bands at 258 k-points): 26 s on 4 vCPUs (Intel Xeon).", "r²SCAN single point with density of states (4 atoms, 2,000 k-points): 39 s on 4 vCPUs (Intel Xeon).", "r²SCAN+SOC single point with density of states (4 atoms, 2,000 k-points): 32 s on 16 vCPUs (Intel Xeon).", "Together these used 48 vCPU-minutes."]}}